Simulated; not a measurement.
{"formula": "Sr2Cu4AsP3", "space_group": "P-4m2", "property": "plasma frequency and Fermi velocity", "method": {"name": "r²SCAN", "program": "The DFT code and BoltzTraP2 26.3.1", "known_error": "In our tests on 28 metals, its plasma frequencies missed the measured ones by 13% in the median and were mostly too high, most of all in the magnets Fe and FeSn, at 1.7 and 2.6 times the measured."}, "notes": ["BoltzTraP2 interpolated the bands from 312 irreducible k-points. The sums over the Fermi surface are at 300 K, without spin–orbit coupling. The plasma frequency is Drude's, unscreened. All electrons are taken to have one mean free path λ, which isn't calculated. Correlations that make electrons heavier are left out."], "structure": {"cell": {"a": 4.192, "c": 9.796}, "sites": [["Sr", "2g", 0, 0.5, 0.2443], ["Cu", "1a", 0, 0, 0], ["Cu", "1b", 0.5, 0.5, 0], ["Cu", "2g", 0, 0.5, 0.6294], ["As", "1c", 0.5, 0.5, 0.5], ["P", "1d", 0, 0, 0.5], ["P", "2g", 0, 0.5, 0.8705]], "relaxed_in": "r²SCAN", "starting_structure": "a calculated one from the Alexandria database"}, "values": {"plasma_frequency_eV": 4.58, "rms_fermi_velocity_1e5_m_per_s": 6.49, "resistivity_times_mean_free_path_1e-16_ohm_m2": 16.3, "lowest_plasma_frequency_eV": 2.2, "highest_plasma_frequency_eV": 5.39, "resistivity_times_mean_free_path_along_best_axis_1e-16_ohm_m2": 12.0, "resistivity_times_mean_free_path_along_worst_axis_1e-16_ohm_m2": 57.3}, "ground_state": {"method": "r²SCAN", "program": "dft", "energy_above_hull_meV_per_atom": 32, "magnetic_order": "none"}, "notes_on_the_results": {"notes": ["The plasma frequency is 5.39 eV in the ab plane and 2.20 along c, with a root mean square of 4.58. On their own k-mesh, these sums have 0.33 states per eV and atom at the Fermi level.", "The resistivity times λ is 12.0 × 10⁻¹⁶ Ω m² in the ab plane and 57.3 along c, with a harmonic mean of 16.3."]}, "run_times": {"this_property": ["r²SCAN single point with band energies (10 atoms, 256 k-points, bands at 56 k-points): 21 s on 4 vCPUs (AMD EPYC).", "r²SCAN single point with band energies, 4 runs (10 atoms, 256 k-points): from 14 s (bands at 126 k-points) to 26 s (bands at 320 k-points) on 16 vCPUs (AMD EPYC), summing to 79 s.", "BoltzTraP2, band interpolation and Boltzmann transport, 3 runs (10 atoms, 6 bands): from 5 s (56 irreducible k-points) to 9 s (312 irreducible k-points) on 4 vCPUs (AMD EPYC), summing to 19 s.", "Together these used 24 vCPU-minutes."]}}